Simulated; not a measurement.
{"formula": "YPdAl", "space_group": "Pnma", "property": "orbital make-up of the electronic states", "method": {"name": "r²SCAN, with Löwdin's projections of the states", "program": "our DFT code", "known_error": "In our tests on 61 crystals, our DFT code and VASP agreed within 0.05 eV on a centre and 1 point on a share nine times in ten, but another choice of orbitals often changes a share by 10 to 60% of itself, and typically moves a centre by 0.1 eV, or by 0.3 for an early metal's d and 0.7 for a metal's p."}, "notes": ["Our DFT code projects the states on free atoms' orbitals, made orthogonal by Löwdin's method, and our own script averages over energy, so counts and shares are approximate.", "A shell's centre is the mean energy of the middle 80% of its filled states, over all its element's atoms, and its marks are the means around their 10% and 90% points. Its count includes its share of the bonds, so a formally empty shell has one too.", "Energies are from the Fermi level, and states are counted down to −12 eV, or −17 for Y 4d and Al 3p. A shell may have gaps between its marks, so its centre is a mean and needn't be a level. Weight in a distant band can pull a mark far out, and the centre too.", "Densities of states are of both spins, and are converged to about 5%, except beside narrow peaks and in dips. Those at the Fermi level are averaged over about 0.1 eV, so beside a steep edge they take in its tail.", "The rest of the states lies in shells that aren't named, such as most elements' outer s, or in no orbital, as between the atoms. Most metals' empty p shells aren't projected on, so their neighbours' counts and shares take in part of that weight.", "The d shell of Y is wide enough to take in part of the neighbours' states, so its weight in the filled states and at the Fermi level can be too high."], "structure": {"cell": {"a": 6.933, "b": 4.45, "c": 7.707}, "sites": [["Y", "4c", 0.0312, 0.25, 0.1813], ["Pd", "4c", 0.2759, 0.25, 0.884], ["Al", "4c", 0.1457, 0.25, 0.5639]], "relaxed_in": "r²SCAN", "starting_structure": "a calculated one from the Materials Project"}, "values": {"filled_shells": {"Y 4d": {"electrons_per_atom": 2.0, "centre_eV": -2.45, "lower_mark_eV": -5.5, "upper_mark_eV": -0.4}, "Pd 4d": {"electrons_per_atom": 9.3, "centre_eV": -3.87, "lower_mark_eV": -4.8, "upper_mark_eV": -2.9}, "Al 3p": {"electrons_per_atom": 2.3, "centre_eV": -2.67, "lower_mark_eV": -5.4, "upper_mark_eV": -0.5}}, "states_at_the_fermi_level_per_eV_per_atom": 0.44, "mean_states_per_eV_per_atom_in_ranges_from_the_fermi_level": {"−1.5 to 0 eV": 0.49, "−0.3 to 0 eV": 0.39, "0 to 0.3 eV": 0.52, "0 to 1.5 eV": 0.69}, "shares_at_the_fermi_level_percent": {"Y 4d": 44, "Al 3p": 32, "Pd 4d": 9, "the rest": 15}, "states_at_the_fermi_level_per_eV_per_atom_of_its_element": {"Y 4d": 0.57, "Pd 4d": 0.12, "Al 3p": 0.43}}, "ground_state": {"method": "r²SCAN", "program": "our DFT code", "energy_above_hull_meV_per_atom": 0, "magnetic_order": "none"}, "notes_on_the_results": {"notes": ["Within 1.5 eV of the Fermi level the density of states, per eV and atom and averaged over about 0.1 eV, is highest (1.19) at +1.25 eV. Within 1.5 eV of the Fermi level it is lowest (0.31) at the lower end of that range."]}, "run_times": {"this_property": ["Our DFT code, r²SCAN single point with density of states (12 atoms, 200 k-points, 1,350-point k-mesh for the density of states): 22 s on 16 vCPUs (AMD EPYC)."]}}